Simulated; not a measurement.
{"formula": "Ba4SrBi3O12", "space_group": "C2/m", "property": "relaxed structure and formation energy", "method": {"name": "r²SCAN", "program": "dft", "known_error": "On oxides and halides in our tests, it missed measured formation enthalpies by 0.07 eV per atom and volumes by 1% on average. Its competing phases and elements may have used any of our builds. Put on one zero, their energies agreed within 0.13 meV per atom in nine of ten, but about one magnetic run in fifty ended in another state."}, "notes": ["A learned potential took the relaxation's first steps, and DFT finished it. No distortion of lower symmetry was looked for, except any that an order of spins or orbitals brings, so the crystal may be unstable against one.", "The values with spin–orbit coupling rest on a further run, with no atom moved. All the others leave it out. In our tests on four compounds of Pb, formation energies lay 0.12 eV per atom below measured enthalpies on average without the coupling, and 0.03 below with it.", "The hull is built from a list of measured and predicted phases of these elements, in the same method. Most of those were relaxed by a learned potential and then loosely by DFT, which in a few left the potential's cell as it was.", "Without spin–orbit coupling, which lowers free atoms of Tl, Pb, Bi and Po, the cohesive energy is too high.", "The states at the Fermi level are averaged over about 0.1 eV.", "A label such as Ba1 counts that element's sites, in the structure's order.", "The formation energy is relative to bcc Ba, fcc Sr (ferromagnetic in r²SCAN, unlike the real metal; the moments lower that metal by about 8 meV per Sr atom), rhombohedral Bi and O₂ molecules."], "caution": "Some of these results are doubtful; see the notes after them.", "structure": {"cell": {"a": 10.691, "b": 6.12, "c": 10.652, "beta": 108.66}, "sites": [["Ba", "4i", 0.1294, 0, 0.3736], ["Ba", "4i", 0.3721, 0, 0.121], ["Sr", "2a", 0, 0, 0], ["Bi", "2d", 0, 0.5, 0.5], ["Bi", "4i", 0.2443, 0, 0.7469], ["O", "4i", 0.0918, 0, 0.824], ["O", "4i", 0.4009, 0, 0.6525], ["O", "8j", 0.1406, 0.2468, 0.6025], ["O", "8j", 0.1583, 0.2601, 0.1234]], "relaxed_in": "r²SCAN", "before_relaxation": {"source": "a guess, made by putting other elements into another crystal's structure, and relaxing or resizing it with learned potentials", "space_group": "C2/m", "cell": {"a": 10.689, "b": 6.12, "c": 10.632, "beta": 108.73}, "sites": [["Ba", "4i", 0.1285, 0, 0.3717], ["Ba", "4i", 0.3715, 0, 0.1186], ["Sr", "2a", 0, 0, 0], ["Bi", "2d", 0, 0.5, 0.5], ["Bi", "4i", 0.2444, 0, 0.7461], ["O", "4i", 0.0931, 0, 0.8251], ["O", "4i", 0.4029, 0, 0.6543], ["O", "8j", 0.1413, 0.2464, 0.6015], ["O", "8j", 0.1573, 0.2598, 0.1245]]}}, "values": {"formation_energy_eV_per_atom": -2.151, "energy_above_hull_meV_per_atom": 0, "cohesive_energy_eV_per_atom": 4.69, "band_gap_eV": 0.0, "states_at_fermi_level_per_eV_per_atom": 0.06, "unenhanced_sommerfeld_coefficient_mJ_per_K2_per_mol_of_atoms": 0.14, "density_g_per_cm3": 7.32, "volume_Å3_per_atom": 16.51, "magnetic_order": "none", "formation_energy_with_spin_orbit_eV_per_atom": -2.081, "band_gap_with_spin_orbit_eV": 0.0, "states_at_fermi_level_with_spin_orbit_per_eV_per_atom": 0.06, "dimensions_of_bonding": 3, "is_polar": false, "nearest_neighbours_Å": {"Bi–O": 2.05, "Sr–O": 2.38, "Ba–O": 2.61}, "neighbours": {"Ba1": "12 O at 2.61 to 3.43 Å [distorted BaO₁₂ cuboctahedron]", "Ba2": "11 O at 2.79 to 3.39 Å [1 more O at 3.59 Å]", "Sr": "6 O (2 at 2.38 and 4 at 2.39 Å) [SrO₆ octahedron, angles 84 to 96°]", "Bi1": "6 O (4 at 2.19 and 2 at 2.21 Å) [BiO₆ octahedron]", "Bi2": "6 O at 2.05 to 2.21 Å [BiO₆ octahedron]", "O1": "1 Bi at 2.05 Å, 1 Sr at 2.38 Å and 3 Ba (1 at 2.61 and 2 at 3.12 Å)", "O2": "2 Bi at 2.21 Å (161° apart) and 3 Ba (1 at 2.82 and 2 at 3.08 Å)", "O3": "2 Bi at 2.19 Å (162° apart) and 4 Ba (2 at 2.84 to 2.85 and 2 at 3.34 to 3.37 Å)", "O4": "1 Bi at 2.06 Å, 1 Sr at 2.39 Å and 4 Ba at 2.79 to 3.39 Å"}, "shortest_distances_of_other_pairs_Å": {"Ba–Bi": 3.73, "Ba–Sr": 3.74}, "lowest_mixture_of_other_formulas": [{"formula": "Ba3SrBi2O9", "space_group": "C2", "share_of_atoms": 0.75, "formation_energy_eV_per_atom": -2.187, "structure_is_from": "our own calculations"}, {"formula": "BaBiO3", "space_group": "C2/m", "share_of_atoms": 0.25, "formation_energy_eV_per_atom": -1.995, "structure_is_from": "the Materials Project"}], "energy_above_that_mixture_meV_per_atom": -12}, "notes_on_the_results": {"notes": ["Through its 12 O, Ba1 shares faces with 6 Ba, 1 Sr and 7 Bi, and corners with 11 Ba. Through its 11 O, Ba2 shares faces with 4 Ba, 2 Sr and 4 Bi, edges with 2 Ba, 1 Sr and 1 Bi, and corners with 11 Ba. Through its 6 O, Sr shares faces with 6 Ba, edges with 2 Ba, and corners with 6 Bi. Through its 6 O, Bi1 shares faces with 8 Ba, and corners with 6 Bi (Bi–O–Bi 161 to 162°). Through its 6 O, Bi2 shares faces with 7 Ba, an edge with 1 Ba, and corners with 3 Sr and 3 Bi (Bi–O–Bi 161 to 162°).", "Learned potentials relaxed some other structures of this formula and put them higher, and DFT didn't calculate them, so one may still be lower. The nearest is in space group Im-3m, and is estimated to lie about 25 meV per atom higher.", "The relaxed crystal is itself among the listed phases, one built by analogy with a form of Ba₄PbBi₃O₁₂.", "No moments survive from a start with parallel spins.", "By the formula's charges, its Bi has a partly filled s shell, so in the real crystal those ions may split into two valences and open a gap. In our tests BaBiO₃, SrBiO₃ and BiO₂ were metals with one Bi site, but had gaps in lower forms with two."]}, "run_times": {"relaxation_and_ground_state": ["The learned potential PET-MAD, first guess at the structure, which DFT may not use (20 atoms): 18 s on 4 vCPUs (AMD EPYC).", "r²SCAN single point, 2 runs (20 atoms): 13 s (64 k-points, light settings) and 18 s (30 k-points, spin-polarised) on 4 vCPUs (AMD EPYC).", "r²SCAN single point, 2 runs (20 atoms): 9 s (64 k-points, spin-polarised, light settings) and 16 s (256 k-points) on 16 vCPUs (AMD EPYC).", "r²SCAN relaxation (20 atoms, 108 k-points, 5 steps): 16 s on 16 vCPUs (AMD EPYC).", "r²SCAN single point with band energies (20 atoms, 160 k-points, bands at 219 k-points): 33 s on 16 vCPUs (AMD EPYC).", "r²SCAN single point with density of states (20 atoms, 64 k-points, 512-point k-mesh for the density of states): 14 s on 16 vCPUs (AMD EPYC).", "r²SCAN+SOC single point with density of states (20 atoms, 64 k-points, 512-point k-mesh for the density of states): 52 s on 16 vCPUs (AMD EPYC).", "Together these used 41 vCPU-minutes."]}}